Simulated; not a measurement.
{"formula": "YCo3O6", "space_group": "C2/m", "property": "shifts of the vibrations at Γ with pressure", "method": {"name": "harmonic modes at Γ, from force constants by perturbation theory in r²SCAN+U, in cells with 2% less and more volume, with the shape and atoms relaxed", "program": "The DFT code, with our own scripts for the modes and their slopes", "known_error": "In our tests on 14 insulators without moments, half of 62 measured slopes, all under 10 cm⁻¹ per GPa, were met within 0.4, and nine in ten within 1.1."}, "notes": ["A Grüneisen parameter is −d ln ν/d ln V, and a slope is that times the frequency over the bulk modulus, both at zero pressure and 0 K.", "In our tests, two codes' Grüneisen parameters differed by up to 0.15 for lines above 170 cm⁻¹, and mostly by up to 0.4 for those from 90 to 150, and none under 90 was compared. For a line near 90 cm⁻¹ that pressure softens fast, they were −5.9 and −4.4.", "Polar modes are taken at their transverse frequencies.", "The cell's angles change too, so the axes' changes needn't add up to the volume's.", "The remaining notes are on the crystal's structure and ground state.", "In a compound of low-spin Fe, Co or Ni without moments, the gap in r²SCAN+U can be too wide as well as too narrow."], "values": {"highest_mode_slope_cm-1_per_GPa": 5.7, "highest_mode_gruneisen_parameter": 1.44, "least_gruneisen_parameter_of_modes_from_50_cm-1": 0.17, "modes": [{"frequency_cm-1": 144, "symmetry": "Bu", "allowed_in": "infrared", "gruneisen_parameter": 1.7, "slope_cm-1_per_GPa": 1.5, "kinetic_energy_and_motion": "Y 74%, Co 19%"}, {"frequency_cm-1": 147, "symmetry": "Au", "allowed_in": "infrared", "gruneisen_parameter": 1.7, "slope_cm-1_per_GPa": 1.4, "kinetic_energy_and_motion": "Y 74%, Co 19%"}, {"frequency_cm-1": 236, "symmetry": "Bu", "allowed_in": "infrared", "gruneisen_parameter": 2.28, "slope_cm-1_per_GPa": 3.2, "kinetic_energy_and_motion": "Y 73%"}, {"frequency_cm-1": 285, "symmetry": "Bu", "allowed_in": "infrared", "gruneisen_parameter": 0.17, "slope_cm-1_per_GPa": 0.3, "kinetic_energy_and_motion": "Co 75%, O 25%"}, {"frequency_cm-1": 293, "symmetry": "Bg", "allowed_in": "Raman", "gruneisen_parameter": 0.26, "slope_cm-1_per_GPa": 0.5, "kinetic_energy_and_motion": "Co 79%, O 21%"}, {"frequency_cm-1": 392, "symmetry": "Bg", "allowed_in": "Raman", "gruneisen_parameter": 0.51, "slope_cm-1_per_GPa": 1.2, "kinetic_energy_and_motion": "Co 79%, O 21%"}, {"frequency_cm-1": 396, "symmetry": "Bu", "allowed_in": "infrared", "gruneisen_parameter": 0.74, "slope_cm-1_per_GPa": 1.7, "kinetic_energy_and_motion": "Co 87%"}, {"frequency_cm-1": 396, "symmetry": "Au", "allowed_in": "infrared", "gruneisen_parameter": 0.51, "slope_cm-1_per_GPa": 1.2, "kinetic_energy_and_motion": "Co 79%, O 20%"}, {"frequency_cm-1": 399, "symmetry": "Ag", "allowed_in": "Raman", "gruneisen_parameter": 0.62, "slope_cm-1_per_GPa": 1.5, "kinetic_energy_and_motion": "Co 89%"}, {"frequency_cm-1": 486, "symmetry": "Bu", "allowed_in": "infrared", "gruneisen_parameter": 0.73, "slope_cm-1_per_GPa": 2.1, "kinetic_energy_and_motion": "O 77%, Co 23%; stretches Co–O"}, {"frequency_cm-1": 491, "symmetry": "Bg", "allowed_in": "Raman", "gruneisen_parameter": 0.84, "slope_cm-1_per_GPa": 2.4, "kinetic_energy_and_motion": "O 82%, Co 18%; stretches Co–O"}, {"frequency_cm-1": 492, "symmetry": "Au", "allowed_in": "infrared", "gruneisen_parameter": 1.04, "slope_cm-1_per_GPa": 3.0, "kinetic_energy_and_motion": "O 91%; stretches Co–O"}, {"frequency_cm-1": 496, "symmetry": "Bg", "allowed_in": "Raman", "gruneisen_parameter": 0.56, "slope_cm-1_per_GPa": 1.7, "kinetic_energy_and_motion": "O 93%; stretches Co–O"}, {"frequency_cm-1": 496, "symmetry": "Ag", "allowed_in": "Raman", "gruneisen_parameter": 0.56, "slope_cm-1_per_GPa": 1.6, "kinetic_energy_and_motion": "O 94%; stretches Co–O"}, {"frequency_cm-1": 506, "symmetry": "Bu", "allowed_in": "infrared", "gruneisen_parameter": 1.59, "slope_cm-1_per_GPa": 4.8, "kinetic_energy_and_motion": "O 88%; stretches Co–O"}, {"frequency_cm-1": 530, "symmetry": "Ag", "allowed_in": "Raman", "gruneisen_parameter": 1.18, "slope_cm-1_per_GPa": 3.7, "kinetic_energy_and_motion": "O 99%; stretches Co–O"}, {"frequency_cm-1": 543, "symmetry": "Bg", "allowed_in": "Raman", "gruneisen_parameter": 1.08, "slope_cm-1_per_GPa": 3.5, "kinetic_energy_and_motion": "O 86%; stretches Co–O"}, {"frequency_cm-1": 546, "symmetry": "Au", "allowed_in": "infrared", "gruneisen_parameter": 0.93, "slope_cm-1_per_GPa": 3.0, "kinetic_energy_and_motion": "O 87%; stretches Co–O"}, {"frequency_cm-1": 555, "symmetry": "Bg", "allowed_in": "Raman", "gruneisen_parameter": 1.8, "slope_cm-1_per_GPa": 5.9, "kinetic_energy_and_motion": "O 96%; stretches Co–O"}, {"frequency_cm-1": 570, "symmetry": "Ag", "allowed_in": "Raman", "gruneisen_parameter": 0.62, "slope_cm-1_per_GPa": 2.1, "kinetic_energy_and_motion": "O 96%; stretches Co–O"}, {"frequency_cm-1": 572, "symmetry": "Au", "allowed_in": "infrared", "gruneisen_parameter": 0.81, "slope_cm-1_per_GPa": 2.7, "kinetic_energy_and_motion": "O 74%, Co 26%; stretches Co–O"}, {"frequency_cm-1": 574, "symmetry": "Bu", "allowed_in": "infrared", "gruneisen_parameter": 1.35, "slope_cm-1_per_GPa": 4.6, "kinetic_energy_and_motion": "O 80%, Co 19%; stretches Co–O"}, {"frequency_cm-1": 588, "symmetry": "Bu", "allowed_in": "infrared", "gruneisen_parameter": 1.31, "slope_cm-1_per_GPa": 4.5, "kinetic_energy_and_motion": "O 79%, Co 20%; stretches Co–O"}, {"frequency_cm-1": 610, "symmetry": "Bu", "allowed_in": "infrared", "gruneisen_parameter": 0.87, "slope_cm-1_per_GPa": 3.1, "kinetic_energy_and_motion": "O 65%, Co 35%; stretches Co–O"}, {"frequency_cm-1": 621, "symmetry": "Au", "allowed_in": "infrared", "gruneisen_parameter": 1.3, "slope_cm-1_per_GPa": 4.8, "kinetic_energy_and_motion": "O 94%; stretches Co–O"}, {"frequency_cm-1": 624, "symmetry": "Ag", "allowed_in": "Raman", "gruneisen_parameter": 1.26, "slope_cm-1_per_GPa": 4.7, "kinetic_energy_and_motion": "O 100%; stretches Co–O"}, {"frequency_cm-1": 666, "symmetry": "Ag", "allowed_in": "Raman", "gruneisen_parameter": 1.44, "slope_cm-1_per_GPa": 5.7, "kinetic_energy_and_motion": "O 99%"}], "bulk_modulus_GPa": 169, "percent_change_of_axes_for_1_percent_of_volume": {"a": 0.28, "b": 0.28, "c": 0.43}}, "structure": {"cell": {"a": 4.877, "b": 8.441, "c": 5.483, "beta": 107.16}, "sites": [["Y", "2a", 0, 0, 0], ["Co", "2d", 0, 0.5, 0.5], ["Co", "4h", 0, 0.1685, 0.5], ["O", "4i", 0.2269, 0, 0.6914], ["O", "8j", 0.2325, 0.335, 0.6935]], "relaxed_in": "r²SCAN+U (U = 2.3 eV on Co)", "starting_structure": "a guess, made by putting other elements into another crystal's structure, and relaxing or resizing it with learned potentials"}, "ground_state": {"method": "r²SCAN+U", "program": "dft", "energy_above_hull_meV_per_atom": 20, "magnetic_order": "none"}, "notes_on_the_results": {"notes": ["A separate calculation of its harmonic spectrum, by frozen waves, found no imaginary mode at its own wavevectors."]}, "run_times": {"this_property": ["r²SCAN+U relaxation in a fixed cell, 7 runs (10 atoms, 360 k-points): from 8 s (1 step) to 31 s (4 steps) on 16 vCPUs (AMD EPYC), summing to 1.9 min.", "r²SCAN+U DFPT Γ-point phonons with their ground state, 3 runs (10 atoms, 180 k-points): 14 to 37 s each on 16 vCPUs, summing to 66 s.", "Together these used 48 vCPU-minutes."]}}